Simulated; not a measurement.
{"film": "amorphous In–Ga–Zn oxide (In:Ga:Zn = 2:1:3)", "defect": "one added H", "series": "Added H atoms in amorphous In–Ga–Zn oxide (In:Ga:Zn = 2:1:3), from site to site", "method": "Plane-wave PAW DFT in our DFT code, at the one k-point (¼, ¼, ¼) and at the film's own fixed lattice. r²SCAN found the structures, with the middle of a smooth cutoff at 330 eV in the searches and then at 540 eV. HSE06, DD-PBE0 and HISS are single points at those structures, at 510 eV. DD-PBE0 has 1/ε∞ = 0.26 of exact exchange, by the film's calculated ε∞, and HISS is a double range-separated hybrid. An even number of electrons was relaxed without spin, and then tested for a lower magnetic state in r²SCAN, but in the hybrids only at saddles with a narrow gap. \"HSE06, relaxed\" is no single point, but has each structure converged again in HSE06. At each charge DFT relaxed starting structures about the site, and for a full shell that stayed there a learned potential proposed more. The lowest form at the site was taken, which needn't be the lowest in the cell. Where hops were searched, it then settled, step by step, into any lower minimum that it reaches with its electrons kept, either over less than 0.2 eV or, if that minimum is no hop away, by a way no higher than its lowest hop. Values are for the settled form unless they say otherwise. H was searched throughout one sphere, of radius 3.5 Å about an O, so its forms lie at different places. At +1 it's a hydroxyl. At −1 it was searched as H⁻ on metal, and separately as a hydroxyl beside two electrons that metals trap within 4.2 Å of the H, and a level takes the lower of those in each method unless it says otherwise. That second search mostly began by drawing two metals together as the O between them made way. It had no learned potential, hops or settling, so how fast its form arises is unknown, and charge 0 wasn't started from it. A hop moves an O or H by over 1.5 Å to another site, or changes what an H is bonded to. It keeps any trapped electrons at every minimum and saddle on its way, and in r²SCAN has a barrier back of at least 0.15 eV. Its barrier is r²SCAN's highest saddle over the start, with no zero-point energy or correction for images. Where it has several, those within 0.1 eV of that one were tested too, and some lower ones, as where its prefactor is large. Its rate adds the waiting time over any of them that lengthens the wait by a quarter or more in some method. An untested one may still be the slowest. A rate is along that one way, and counts no time in any minimum but the start. A hop's end may fall further. A single hop may be undone, so these aren't the activation energies of diffusion. Climbing-image nudged elastic bands (NEBs) ran towards the likeliest neighbouring minima. A saddle was sought at each hump, and any that converged was relaxed down both sides, until saddles, or NEBs with no hump, joined the two ends, or a few rounds had run. The lowest hops found are given, with each sort of end in turn. Rates are from harmonic transition-state theory with quantum modes and no thermal expansion, times Skodje and Truhlar's tunnelling factor for a parabolic barrier. A prefactor is one saddle's rate divided by exp(−barrier/kT), so it includes the zero-point energy, which the barrier leaves out. Every method's rate has r²SCAN's prefactor, in which any other mode within 15 cm⁻¹ of zero counts as 15. The modes are the whole cell's, at the lower cutoff. Structures and charges are r²SCAN's. In, Ga and Zn count as bonded to O within 2.65, 2.35 and 2.5 Å, and to H within 2.45, 2.2 and 2.25. A bond to O is broken or made if it passes that by 0.15 Å on both sides. Coordinates are in Å from the O, the vacant site, the H or the middle of two H.", "film's_making": "The film is modelled by 7 cubic, periodic and stoichiometric cells of 162 atoms, with no surface and no hydrogen of their own. A learned potential cooled each from a melt, at 10 K/ps from 1,900 to 700 K, at no pressure. 3 more of this film's cells were dropped for beginning to crystallise. r²SCAN relaxed the cells to zero pressure, though a cube keeps a shear stress of about 1 GPa, and aged them: it put a vacancy (neutral, and +2) or a proton at each O, or a hydride beside each metal atom, relaxed, undid that and relaxed again, and kept any form that was over 0.04 eV lower with no O–O or metal–metal bond. A wider search can still find lower ones. A sputtered or ALD film isn't made so, and its structure may differ.", "known_errors": "At 34 sites r²SCAN's search was repeated with twice the effort and another seed. Of their 50 lowest barriers, 37 stayed within 0.05 eV. The rest moved by a median of 24%, and three several-fold, mostly as the defect began in another form. At the full cutoff and with opposite finite differences, 12 hops' r²SCAN prefactors moved by 0.08 of a decade (root mean square; 20%), but the harmonic approximation itself wasn't tested. Converged again in cells eight times as large, in r²SCAN at the lower cutoff, 61 barriers moved by 0.10 eV (root mean square; 12% of their mean), and most where the defect rearranges the film widely. Nine more had saddles whose filled level lay over r²SCAN's conduction edge or within 0.3 eV of it, and at least four of those ionised. Even with their electrons kept at the defect, the nine fell by 25% on average (17% in HSE06 at those structures), and two by over 75%. At the same structures, 31 r²SCAN barriers differed in VASP by 0.05 eV (root mean square; 6%). Against the RPA at the same structures, 36 barriers of defects with H were on average 12% lower in r²SCAN, and 7 to 8% in HSE06 and DD-PBE0, while HISS's scattered by 12%. For 24 of bare vacancies, the root mean square difference was 5% in HSE06 and DD-PBE0, 10% in r²SCAN and 14% in HISS. ", "lab_check": "We found no measurement of single hops in a film, or of H⁻'s, so only H⁺'s long-range diffusion was tested. For H⁺ in crystalline In₂O₃, HSE06's diffusivity at 450 °C was 6 times the measured one, within our bar of 30 times, but its activation energy was 44% (0.21 eV) too high, which misses our bar of 25%. In amorphous InGaZnO₄, HSE06's diffusivity (a geometric mean of eight cells) was off from four measured ones by a factor of 12 (from the logarithms' root mean square), within the bar of 30, being about 12 times too low at 100 °C and 19 times too high at 400. Its activation energy was 54% (0.44 eV) over the slope through those four, which misses the bar of 25%, and the other methods' were 46 to 68% over. The search was widened after the first comparison, in which HSE06 had a factor of 14 and 61%. The four are from one study, by way of a later paper's figure, of films rich in H whose ratio we took to be 1:1:1, and don't lie on one line: deuterium's slope up to 200 °C is 0.89 eV, and H's from 300 °C is 1.29. In crystalline ZnO, where we set no bar as measured slopes disagree, HSE06's diffusivity at 300 °C was about 85 times two measured ones, which traps may lower. Models of films' anneals and transistors' drift that were built on like calculations have missed their tests against measurements.", "cell": {"atoms": "In24 Ga12 Zn36 O90", "side_Å": 12.69, "film's_density_g/cm³": 6.06}, "site": "cell 3, site 135, an O that was chosen at random, apart from its cell's others", "charges": [{"charge": "+1", "start": {"hydrogen_is": "a hydroxyl", "hydrogen": [{"nearest_O_Å": 0.983, "next_O_Å": 1.84, "between_those_O_Å": 2.76, "nearest_O's_metals": "Zn at 2.15 Å (5 O), In at 2.21 Å (5 O), In at 2.25 Å (6 O)", "Bader_charge_e": 0.58}]}, "search": "41 relaxations at neighbouring places, 42 NEBs and 49 saddles", "hops": [{"hop": "the proton moves to another O", "saddles_on_the_way": 6, "H_moves_Å": [2.62], "film's_change": {"furthest_move": "O by 1.37 Å", "move_over_0.5_Å": "5 O, 2 Zn and 1 In", "bonds_broken": "2 In–O, 1 Ga–O and 5 Zn–O", "bonds_made": "3 In–O, 1 Ga–O and 3 Zn–O"}, "saddle": {"its_unstable_mode_moves_most": "H", "hydrogen": [{"nearest_O_Å": 1.211, "next_O_Å": 1.25, "between_those_O_Å": 2.42, "nearest_O's_metals": "Zn at 2.07 Å (4 O), In at 2.16 Å (6 O), In at 2.23 Å (6 O)", "Bader_charge_e": 0.59}], "atoms_within_3.5_Å_of_the_moving_H_xyz": "H 0.00 0.00 0.00; O 0.66 -0.89 -0.49; O -0.75 0.99 0.08; In -0.67 0.06 -2.01; In 2.47 -0.15 0.42; In -1.18 0.72 2.10; O -2.12 -1.35 -0.85; O 1.91 1.91 0.27; Zn 0.14 2.78 0.07; Zn -1.54 -2.30 0.81; Zn 0.55 -2.77 -1.32; O -1.59 -1.24 2.43; O 1.91 -1.36 2.22; O 0.45 1.70 -2.78; O 0.47 1.01 3.28", "imaginary_wavenumber_cm⁻¹": 986}, "end": {"hydrogen_is": "a hydroxyl", "hydrogen": [{"nearest_O_Å": 0.992, "next_O_Å": 1.74, "between_those_O_Å": 2.67, "nearest_O's_metals": "Zn at 2.03 Å (4 O), In at 2.12 Å (4 O), In at 2.45 Å (6 O)", "Bader_charge_e": 0.58}]}, "end_over_the_start_eV": {"r²SCAN": 0.5, "HSE06": 0.63, "DD-PBE0": 0.64, "HISS": 0.82, "HSE06, relaxed": 0.64}, "barrier_eV": {"r²SCAN": 0.71, "HSE06": 0.85, "DD-PBE0": 0.87, "HISS": 1.09, "HSE06, relaxed": 0.86}, "barrier's_range_across_methods": {"eV": 0.38, "percent_of_their_mean": 43}, "zero-point_change_eV": -0.2, "other_saddles_that_slow_it": [{"over_r²SCAN's_highest_eV": {"r²SCAN": -0.01, "HSE06": 0.03, "DD-PBE0": 0.02, "HISS": -0.02}, "imaginary_wavenumber_cm⁻¹": 410, "zero-point_change_eV": -0.08, "prefactor_THz": {"100 °C": 70.0, "250 °C": 49.0, "400 °C": 43.0}}, {"over_r²SCAN's_highest_eV": {"r²SCAN": -0.14, "HSE06": -0.12, "DD-PBE0": -0.12, "HISS": -0.16}, "imaginary_wavenumber_cm⁻¹": 117, "zero-point_change_eV": -0.06, "prefactor_THz": {"100 °C": 77.0, "250 °C": 58.0, "400 °C": 52.0}}], "rates": {"100 °C": {"prefactor_THz": 6100.0, "log10_of_the_rate_per_second": {"r²SCAN": 4.3, "HSE06": 1.9, "DD-PBE0": 1.8, "HISS": -0.7, "HSE06, relaxed": 1.8}, "range_in_decades": 5.0, "H's_rate_over_D's": 1.5}, "250 °C": {"prefactor_THz": 1700.0, "log10_of_the_rate_per_second": {"r²SCAN": 6.9, "HSE06": 5.2, "DD-PBE0": 5.0, "HISS": 3.3, "HSE06, relaxed": 5.1}, "range_in_decades": 3.6, "H's_rate_over_D's": 1.4}, "400 °C": {"prefactor_THz": 880.0, "log10_of_the_rate_per_second": {"r²SCAN": 8.3, "HSE06": 7.0, "DD-PBE0": 6.9, "HISS": 5.5, "HSE06, relaxed": 6.9}, "range_in_decades": 2.8, "H's_rate_over_D's": 1.3}}, "notes": ["Its rates, and H's over D's (in r²SCAN), count the other saddles given too, while the barrier and the prefactor beside them are those of r²SCAN's highest alone. A height over it is from single points at both saddles, as the search left them, with spin tested only at a narrow gap. Relaxed HSE06 takes HSE06's."]}, {"hop": "the proton moves to another O", "saddles_on_the_way": 5, "H_moves_Å": [3.51], "film's_change": {"furthest_move": "O by 1.40 Å", "move_over_0.5_Å": "8 O, 4 Zn and 1 In", "bonds_broken": "2 In–O, 1 Ga–O and 7 Zn–O", "bonds_made": "3 In–O, 2 Ga–O and 5 Zn–O"}, "saddle": {"its_unstable_mode_moves_most": "H", "hydrogen": [{"nearest_O_Å": 1.227, "next_O_Å": 1.25, "between_those_O_Å": 2.4, "nearest_O's_metals": "Zn at 2.04 Å (4 O), In at 2.11 Å (4 O), In at 2.30 Å (6 O)", "Bader_charge_e": 0.59}], "atoms_within_3.5_Å_of_the_moving_H_xyz": "H 0.00 0.00 0.00; O 0.64 -0.12 1.04; O -0.08 0.24 -1.22; In 1.75 1.21 -0.47; O -0.86 -2.32 -0.37; In 0.81 -2.22 1.02; Zn -2.39 -1.07 -0.04; Zn -0.24 -1.56 -2.21; O -2.41 0.12 1.48; Zn 0.25 0.62 2.90; In -1.99 2.06 1.00; In -1.38 1.34 -2.59; O -0.38 2.35 2.27; O -2.95 -0.08 -1.65; O 0.98 3.20 -0.58; O -1.99 2.70 -0.99", "imaginary_wavenumber_cm⁻¹": 1156}, "end": {"hydrogen_is": "a hydroxyl", "hydrogen": [{"nearest_O_Å": 0.976, "next_O_Å": 2.18, "between_those_O_Å": 3.04, "nearest_O's_metals": "Zn at 2.10 Å (4 O), In at 2.17 Å (5 O), In at 2.42 Å (6 O)", "Bader_charge_e": 0.58}]}, "end_over_the_start_eV": {"r²SCAN": 0.4, "HSE06": 0.63, "DD-PBE0": 0.65, "HISS": 0.91, "HSE06, relaxed": 0.65}, "barrier_eV": {"r²SCAN": 0.76, "HSE06": 0.97, "DD-PBE0": 1.0, "HISS": 1.29, "HSE06, relaxed": 0.99}, "barrier's_range_across_methods": {"eV": 0.54, "percent_of_their_mean": 54}, "zero-point_change_eV": -0.21, "other_saddles_that_slow_it": [{"over_r²SCAN's_highest_eV": {"r²SCAN": -0.05, "HSE06": -0.09, "DD-PBE0": -0.1, "HISS": -0.22}, "imaginary_wavenumber_cm⁻¹": 410, "zero-point_change_eV": -0.08, "prefactor_THz": {"100 °C": 70.0, "250 °C": 49.0, "400 °C": 43.0}}, {"over_r²SCAN's_highest_eV": {"r²SCAN": -0.19, "HSE06": -0.24, "DD-PBE0": -0.25, "HISS": -0.36}, "imaginary_wavenumber_cm⁻¹": 117, "zero-point_change_eV": -0.06, "prefactor_THz": {"100 °C": 77.0, "250 °C": 58.0, "400 °C": 52.0}}], "rates": {"100 °C": {"prefactor_THz": 14000.0, "log10_of_the_rate_per_second": {"r²SCAN": 4.3, "HSE06": 1.9, "DD-PBE0": 1.7, "HISS": -1.4, "HSE06, relaxed": 1.7}, "range_in_decades": 5.7, "H's_rate_over_D's": 1.6}, "250 °C": {"prefactor_THz": 2200.0, "log10_of_the_rate_per_second": {"r²SCAN": 6.9, "HSE06": 5.1, "DD-PBE0": 5.0, "HISS": 2.8, "HSE06, relaxed": 5.0}, "range_in_decades": 4.1, "H's_rate_over_D's": 1.5}, "400 °C": {"prefactor_THz": 940.0, "log10_of_the_rate_per_second": {"r²SCAN": 8.3, "HSE06": 6.9, "DD-PBE0": 6.8, "HISS": 5.1, "HSE06, relaxed": 6.8}, "range_in_decades": 3.2, "H's_rate_over_D's": 1.4}}, "notes": ["Its rates, and H's over D's (in r²SCAN), count the other saddles given too, while the barrier and the prefactor beside them are those of r²SCAN's highest alone. A height over it is from single points at both saddles, as the search left them, with spin tested only at a narrow gap. Relaxed HSE06 takes HSE06's."]}, {"hop": "the proton moves to another O", "saddles_on_the_way": 5, "H_moves_Å": [3.26], "film's_change": {"furthest_move": "Zn by 1.28 Å", "move_over_0.5_Å": "3 Zn, 6 O and 2 In", "bonds_broken": "3 In–O and 5 Zn–O", "bonds_made": "3 In–O, 1 Ga–O and 4 Zn–O"}, "saddle": {"its_unstable_mode_moves_most": "H", "hydrogen": [{"nearest_O_Å": 1.216, "next_O_Å": 1.26, "between_those_O_Å": 2.47, "nearest_O's_metals": "Zn at 2.06 Å (5 O), In at 2.10 Å (5 O), In at 2.31 Å (6 O)", "Bader_charge_e": 0.58}], "atoms_within_3.5_Å_of_the_moving_H_xyz": "H 0.00 0.00 0.00; O 1.19 0.19 -0.13; O -1.24 -0.21 -0.06; Zn -0.72 -1.25 1.59; In 0.39 1.53 -1.54; Zn 1.42 -1.70 -0.91; O -0.37 2.65 0.27; O 0.82 -2.35 1.03; Zn -1.83 -1.58 -1.40; O -0.14 -2.10 -2.05; Zn -2.73 0.91 -0.91; In -0.41 1.98 2.27; O -0.81 0.09 2.97; O -1.55 1.95 -2.24; In 3.10 1.10 0.82", "imaginary_wavenumber_cm⁻¹": 1090}, "end": {"hydrogen_is": "a hydroxyl", "hydrogen": [{"nearest_O_Å": 0.977, "next_O_Å": 1.96, "between_those_O_Å": 2.9, "nearest_O's_metals": "Zn at 2.05 Å (4 O), Zn at 2.08 Å (4 O), Zn at 2.10 Å (4 O)", "Bader_charge_e": 0.56}]}, "end_over_the_start_eV": {"r²SCAN": 0.49, "HSE06": 0.63, "DD-PBE0": 0.64, "HISS": 0.8, "HSE06, relaxed": 0.63}, "barrier_eV": {"r²SCAN": 0.82, "HSE06": 0.99, "DD-PBE0": 1.02, "HISS": 1.26, "HSE06, relaxed": 1.0}, "barrier's_range_across_methods": {"eV": 0.43, "percent_of_their_mean": 43}, "zero-point_change_eV": -0.19, "other_saddles_that_slow_it": [{"over_r²SCAN's_highest_eV": {"r²SCAN": -0.12, "HSE06": -0.11, "DD-PBE0": -0.12, "HISS": -0.18}, "imaginary_wavenumber_cm⁻¹": 410, "zero-point_change_eV": -0.08, "prefactor_THz": {"100 °C": 70.0, "250 °C": 49.0, "400 °C": 43.0}}], "rates": {"100 °C": {"prefactor_THz": 8300.0, "log10_of_the_rate_per_second": {"r²SCAN": 4.2, "HSE06": 1.8, "DD-PBE0": 1.6, "HISS": -1.2, "HSE06, relaxed": 1.8}, "range_in_decades": 5.4, "H's_rate_over_D's": 2.5}, "250 °C": {"prefactor_THz": 1600.0, "log10_of_the_rate_per_second": {"r²SCAN": 6.7, "HSE06": 5.1, "DD-PBE0": 4.9, "HISS": 2.9, "HSE06, relaxed": 5.0}, "range_in_decades": 3.8, "H's_rate_over_D's": 1.9}, "400 °C": {"prefactor_THz": 700.0, "log10_of_the_rate_per_second": {"r²SCAN": 8.2, "HSE06": 6.9, "DD-PBE0": 6.8, "HISS": 5.2, "HSE06, relaxed": 6.8}, "range_in_decades": 3.0, "H's_rate_over_D's": 1.7}}, "notes": ["Its rates, and H's over D's (in r²SCAN), count the other saddle given too, while the barrier and the prefactor beside them are those of r²SCAN's highest alone. A height over it is from single points at both saddles, as the search left them, with spin tested only at a narrow gap. Relaxed HSE06 takes HSE06's."]}], "notes": ["The search ended while the defect was still finding lower forms, so few of this one's hops were tried."]}, {"charge": "−1", "start": {"hydrogen_is": "H on metal", "hydrogen": [{"nearest_O_Å": 2.487, "its_metals": "Zn at 1.74 Å (4 O), In at 1.82 Å (5 O)", "Bader_charge_e": -0.44}]}, "search": "22 relaxations at neighbouring places, 14 NEBs and 20 saddles", "ionising": "It can give electrons to the conduction band, as it becomes a hydroxyl. In r²SCAN the lowest such way found has its top 0.95 eV over the start. That is only an upper bound, and has no rate, since the band lies well over its true edge at this k-point.", "hops": [{"hop": "H moves among the metals", "saddles_on_the_way": 2, "H_moves_Å": [1.67], "film's_change": {"furthest_move": "O by 1.28 Å", "move_over_0.5_Å": "2 O and 1 Zn", "bonds_broken": "3 Zn–O", "bonds_made": "1 In–O and 2 Zn–O"}, "saddle": {"its_unstable_mode_moves_most": "H", "hydrogen": [{"nearest_O_Å": 2.405, "its_metals": "Zn at 1.85 Å (4 O), Zn at 1.88 Å (4 O), In at 2.08 Å (6 O)", "Bader_charge_e": -0.47}], "atoms_within_3.5_Å_of_the_moving_H_xyz": "H 0.00 0.00 0.00; Zn -0.80 -1.31 1.02; Zn 1.11 -1.04 -1.11; In 1.11 1.38 1.08; O -0.72 2.27 0.33; O 0.89 -2.20 0.60; O -0.55 0.00 2.45; Zn -1.97 -0.42 -1.53; O 2.34 0.49 -0.93; O -0.43 -1.16 -2.29; Zn -1.90 1.09 1.56; O -2.71 -0.33 0.33; Zn -0.86 2.37 -1.61; Zn 2.36 -1.48 1.66; O 2.42 0.34 2.34; O 0.54 1.80 -2.87", "imaginary_wavenumber_cm⁻¹": 85}, "end": {"hydrogen_is": "H on metal", "hydrogen": [{"nearest_O_Å": 2.351, "its_metals": "Zn at 1.67 Å (3 O), Zn at 1.78 Å (4 O), Zn at 2.05 Å (4 O)", "Bader_charge_e": -0.44}]}, "end_over_the_start_eV": {"r²SCAN": 0.4, "HSE06": 0.48, "DD-PBE0": 0.49, "HISS": 0.63, "HSE06, relaxed": 0.47}, "barrier_eV": {"r²SCAN": 0.56, "HSE06": 0.63, "DD-PBE0": 0.64, "HISS": 0.78, "HSE06, relaxed": 0.63}, "barrier's_range_across_methods": {"eV": 0.22, "percent_of_their_mean": 34}, "zero-point_change_eV": -0.05, "rates": {"100 °C": {"prefactor_THz": 57.0, "log10_of_the_rate_per_second": {"r²SCAN": 6.2, "HSE06": 5.3, "DD-PBE0": 5.1, "HISS": 3.2, "HSE06, relaxed": 5.2}, "range_in_decades": 3.0, "H's_rate_over_D's": 1.1}, "250 °C": {"prefactor_THz": 45.0, "log10_of_the_rate_per_second": {"r²SCAN": 8.3, "HSE06": 7.6, "DD-PBE0": 7.5, "HISS": 6.1, "HSE06, relaxed": 7.5}, "range_in_decades": 2.1, "H's_rate_over_D's": 1.1}, "400 °C": {"prefactor_THz": 40.0, "log10_of_the_rate_per_second": {"r²SCAN": 9.4, "HSE06": 8.9, "DD-PBE0": 8.8, "HISS": 7.8, "HSE06, relaxed": 8.9}, "range_in_decades": 1.6, "H's_rate_over_D's": 1.1}}}, {"hop": "H moves among the metals", "saddles_on_the_way": 2, "H_moves_Å": [2.45], "film's_change": {"furthest_move": "O by 1.63 Å", "move_over_0.5_Å": "3 O and 2 Zn", "bonds_broken": "1 Ga–O and 4 Zn–O", "bonds_made": "1 In–O and 6 Zn–O"}, "saddle": {"its_unstable_mode_moves_most": "H", "hydrogen": [{"nearest_O_Å": 2.333, "its_metals": "Zn at 1.73 Å (4 O), In at 2.17 Å (5 O), In at 2.44 Å (5 O)", "Bader_charge_e": -0.46}], "atoms_within_3.5_Å_of_the_moving_H_xyz": "H 0.00 0.00 0.00; Zn -1.36 0.98 -0.45; In 1.53 1.15 -1.02; Zn 0.73 -2.20 -0.29; O -1.41 1.00 1.57; O 2.16 -0.91 -0.67; In 0.43 0.28 2.38; O -0.08 0.71 -2.46; O 1.61 1.67 1.23; O -0.91 -2.33 -1.26; Zn -2.55 -1.79 -0.55; O -3.06 0.11 -0.82; In -0.51 -1.28 -3.01; O 0.30 -3.03 1.45; O 0.72 3.23 -0.75", "imaginary_wavenumber_cm⁻¹": 139}, "end": {"hydrogen_is": "H on metal", "hydrogen": [{"nearest_O_Å": 2.522, "its_metals": "Zn at 1.61 Å (3 O), In at 1.94 Å (6 O)", "Bader_charge_e": -0.45}]}, "end_over_the_start_eV": {"r²SCAN": 0.05, "HSE06": 0.12, "DD-PBE0": 0.11, "HISS": 0.13, "HSE06, relaxed": 0.12}, "barrier_eV": {"r²SCAN": 0.94, "HSE06": 0.99, "DD-PBE0": 0.99, "HISS": 1.12, "HSE06, relaxed": 0.98}, "barrier's_range_across_methods": {"eV": 0.19, "percent_of_their_mean": 19}, "zero-point_change_eV": -0.05, "rates": {"100 °C": {"prefactor_THz": 160.0, "log10_of_the_rate_per_second": {"r²SCAN": 1.6, "HSE06": 0.9, "DD-PBE0": 0.8, "HISS": -1.0, "HSE06, relaxed": 1.0}, "range_in_decades": 2.5, "H's_rate_over_D's": 1.3}, "250 °C": {"prefactor_THz": 120.0, "log10_of_the_rate_per_second": {"r²SCAN": 5.1, "HSE06": 4.6, "DD-PBE0": 4.5, "HISS": 3.3, "HSE06, relaxed": 4.7}, "range_in_decades": 1.8, "H's_rate_over_D's": 1.2}, "400 °C": {"prefactor_THz": 110.0, "log10_of_the_rate_per_second": {"r²SCAN": 7.0, "HSE06": 6.6, "DD-PBE0": 6.6, "HISS": 5.6, "HSE06, relaxed": 6.7}, "range_in_decades": 1.4, "H's_rate_over_D's": 1.1}}}]}], "note_on_the_runs": "A run of rough relaxations has up to four, with the time of all and the steps of the longest.", "run_times": ["rough r²SCAN relaxations of a search, in our DFT code, 17 runs (163 atoms): 98 to 1,056 s each on 4 vCPUs (AMD EPYC, Intel Xeon).", "rough r²SCAN bands, with their saddles and descents, in our DFT code, 51 runs (163 atoms): 210 to 3,083 s each on 8 vCPUs (AMD EPYC, Intel Xeon).", "rough r²SCAN bands, with their saddles and descents, in our DFT code, 5 runs (163 atoms): 1,131 to 2,767 s each on 4 vCPUs (AMD EPYC, Intel Xeon).", "r²SCAN saddle search and single point, in our DFT code, 6 runs (163 atoms): 180 to 372 s each on 8 vCPUs (AMD EPYC, Intel Xeon).", "single points in HSE06, DD-PBE0, HISS, with the search for lower states, in our DFT code, 10 runs (163 atoms): 37 to 56 s each on one H100.", "HSE06 saddle search and single point, in our DFT code, 5 runs (163 atoms): 27 to 36 s each on one H100.", "r²SCAN relaxation and single point, in our DFT code, 5 runs (163 atoms): 145 to 290 s each on 8 vCPUs (AMD EPYC, Intel Xeon).", "HSE06 relaxation and single point, in our DFT code, 5 runs (163 atoms): 25 to 29 s each on one H100.", "the whole cell's rough r²SCAN force constants, by finite differences, in our DFT code, 9 runs (163 atoms): 167 to 213 s each on one H100.", "single points in r²SCAN, HSE06, DD-PBE0, HISS, with the search for lower states, in our DFT code, 5 runs (163 atoms): 39 to 58 s each on one H100."]}